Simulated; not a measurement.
{"series": "Ions by the loss of hfac from AlMeₙ(hfac), in the gas", "what_changes": "the number of Me ligands, n", "about": "These values are gathered from the members' own records, and the series may have further members that aren't given here. A pair of members is compared in the methods that have both. The methods disagree on it if two put it in opposite orders, each by more than any stated margin, and it's otherwise too close to tell if one is within that margin. Signs are counted likewise. A percentage is null where the mean size is within the margin. Agreement between methods doesn't show that they're right.", "quantities": [{"quantity": "the threshold at 0 K of dissociative attachment, with the electron on what is lost, in eV", "methods_and_checks": ["A threshold is the least energy that an electron has to bring for the parts at rest, with no barrier or resonance calculated, and a negative one means that the step gives out energy. Single points in PySCF, in a triple-zeta basis with diffuse functions (quadruple zeta for CCSD(T)), on ωB97X-D3(BJ) structures, with a shared spin–orbit shift and, unless the value is vertical, zero-point energy. A member may never have been made. Each ion has the lowest form that any start reached. Other isomers weren't searched for, and may lie lower. Thresholds of attachment aren't checked against measurements."], "members": [{"member": "e⁻ + Al(hfac) → Al + hfac⁻", "ωB97M-V": 1.34, "PBE0-D3(BJ)": 1.19, "r²SCAN-D4": 1.17, "B2GP-PLYP-D3(BJ)": 1.25}, {"member": "e⁻ + AlMe(hfac) → AlMe + hfac⁻", "ωB97M-V": 1.22, "PBE0-D3(BJ)": 1.32, "r²SCAN-D4": 1.47, "B2GP-PLYP-D3(BJ)": 1.24}, {"member": "e⁻ + AlMe2(hfac) → AlMe2 + hfac⁻", "ωB97M-V": 2.06, "PBE0-D3(BJ)": 1.85, "r²SCAN-D4": 1.87, "B2GP-PLYP-D3(BJ)": 1.98}], "agreement": {"margin": 0.05, "all methods": {"on_each_member's_sign": {"agree": 3, "disagree": 0}, "on_each_pair's_order": {"agree": 2, "disagree": 1}}, "PBE0-D3(BJ) against ωB97M-V": {"on_each_member's_sign": {"agree": 3, "disagree": 0}, "on_each_pair's_order": {"agree": 2, "disagree": 1}, "mean_difference": -0.0867, "mean_absolute_difference_as_percent_of_the_mean_size": 10.0, "mean_absolute_difference_in_changes_between_members_as_percent_of_their_mean_size": 36.9}, "r²SCAN-D4 against ωB97M-V": {"on_each_member's_sign": {"agree": 3, "disagree": 0}, "on_each_pair's_order": {"agree": 2, "disagree": 1}, "mean_difference": -0.0367, "mean_absolute_difference_as_percent_of_the_mean_size": 13.2, "mean_absolute_difference_in_changes_between_members_as_percent_of_their_mean_size": 52.4}, "B2GP-PLYP-D3(BJ) against ωB97M-V": {"on_each_member's_sign": {"agree": 3, "disagree": 0}, "on_each_pair's_order": {"agree": 2, "disagree": 0, "too_close_to_tell": 1}, "mean_difference": -0.05, "mean_absolute_difference_as_percent_of_the_mean_size": 4.1, "mean_absolute_difference_in_changes_between_members_as_percent_of_their_mean_size": 13.1}}}, {"quantity": "the threshold at 0 K of dissociative ionisation, in eV", "methods_and_checks": ["A threshold is the least energy that an electron has to bring for the parts at rest, with no barrier or resonance calculated, and a negative one means that the step gives out energy. Single points in PySCF, in a triple-zeta basis with diffuse functions (quadruple zeta for CCSD(T)), on ωB97X-D3(BJ) structures, with a shared spin–orbit shift and, unless the value is vertical, zero-point energy. A member may never have been made. Each ion has the lowest form that any start reached. Other isomers weren't searched for, and may lie lower. The check that follows covers only the members that are marked as within it. On 16 measured thresholds of dissociative ionisation (of halomethanes, three hydrides and three carbonyls), ωB97M-V is off by a mean of 0.25 eV (2.1%), which passes the limit of 3% that was set beforehand, as do its trends."], "members": [{"member": "e⁻ + Al(hfac) → Al⁺ + hfac + 2 e⁻", "ωB97M-V": 11.0, "PBE0-D3(BJ)": 11.26, "r²SCAN-D4": 11.34, "B2GP-PLYP-D3(BJ)": 11.3}, {"member": "e⁻ + AlMe(hfac) → AlMe⁺ + hfac + 2 e⁻", "ωB97M-V": 12.95, "PBE0-D3(BJ)": 12.95, "r²SCAN-D4": 13.05, "B2GP-PLYP-D3(BJ)": 13.08}, {"member": "e⁻ + AlMe2(hfac) → AlMe2⁺ + hfac + 2 e⁻", "ωB97M-V": 12.06, "PBE0-D3(BJ)": 12.04, "r²SCAN-D4": 12.14, "B2GP-PLYP-D3(BJ)": 12.26}], "agreement": {"margin": 0.05, "all methods": {"on_each_member's_sign": {"agree": 3, "disagree": 0}, "on_each_pair's_order": {"agree": 3, "disagree": 0}}, "PBE0-D3(BJ) against ωB97M-V": {"on_each_member's_sign": {"agree": 3, "disagree": 0}, "on_each_pair's_order": {"agree": 3, "disagree": 0}, "mean_difference": 0.08, "mean_absolute_difference_as_percent_of_the_mean_size": 0.8, "mean_absolute_difference_in_changes_between_members_as_percent_of_their_mean_size": 14.4}, "r²SCAN-D4 against ωB97M-V": {"on_each_member's_sign": {"agree": 3, "disagree": 0}, "on_each_pair's_order": {"agree": 3, "disagree": 0}, "mean_difference": 0.173, "mean_absolute_difference_as_percent_of_the_mean_size": 1.4, "mean_absolute_difference_in_changes_between_members_as_percent_of_their_mean_size": 13.3}, "B2GP-PLYP-D3(BJ) against ωB97M-V": {"on_each_member's_sign": {"agree": 3, "disagree": 0}, "on_each_pair's_order": {"agree": 3, "disagree": 0}, "mean_difference": 0.21, "mean_absolute_difference_as_percent_of_the_mean_size": 1.7, "mean_absolute_difference_in_changes_between_members_as_percent_of_their_mean_size": 8.7}}}, {"quantity": "the threshold at 0 K of dissociative attachment, with the electron on what remains, in eV", "methods_and_checks": ["A threshold is the least energy that an electron has to bring for the parts at rest, with no barrier or resonance calculated, and a negative one means that the step gives out energy. Single points in PySCF, in a triple-zeta basis with diffuse functions (quadruple zeta for CCSD(T)), on ωB97X-D3(BJ) structures, with a shared spin–orbit shift and, unless the value is vertical, zero-point energy. A member may never have been made. Each ion has the lowest form that any start reached. Other isomers weren't searched for, and may lie lower. Thresholds of attachment aren't checked against measurements."], "members": [{"member": "e⁻ + Al(hfac) → Al⁻ + hfac", "ωB97M-V": 5.02, "PBE0-D3(BJ)": 4.67, "r²SCAN-D4": 4.6, "B2GP-PLYP-D3(BJ)": 5.12}, {"member": "e⁻ + AlMe2(hfac) → AlMe2⁻ + hfac", "ωB97M-V": 5.14, "PBE0-D3(BJ)": 5.06, "r²SCAN-D4": 5.16, "B2GP-PLYP-D3(BJ)": 5.35}], "agreement": {"margin": 0.05, "all methods": {"on_each_member's_sign": {"agree": 2, "disagree": 0}, "on_each_pair's_order": {"agree": 1, "disagree": 0}}, "PBE0-D3(BJ) against ωB97M-V": {"on_each_member's_sign": {"agree": 2, "disagree": 0}, "on_each_pair's_order": {"agree": 1, "disagree": 0}, "mean_difference": -0.215, "mean_absolute_difference_as_percent_of_the_mean_size": 4.2, "mean_absolute_difference_in_changes_between_members_as_percent_of_their_mean_size": 225.0}, "r²SCAN-D4 against ωB97M-V": {"on_each_member's_sign": {"agree": 2, "disagree": 0}, "on_each_pair's_order": {"agree": 1, "disagree": 0}, "mean_difference": -0.2, "mean_absolute_difference_as_percent_of_the_mean_size": 4.3, "mean_absolute_difference_in_changes_between_members_as_percent_of_their_mean_size": 366.7}, "B2GP-PLYP-D3(BJ) against ωB97M-V": {"on_each_member's_sign": {"agree": 2, "disagree": 0}, "on_each_pair's_order": {"agree": 1, "disagree": 0}, "mean_difference": 0.155, "mean_absolute_difference_as_percent_of_the_mean_size": 3.1, "mean_absolute_difference_in_changes_between_members_as_percent_of_their_mean_size": 91.7}}}]}